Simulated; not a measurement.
{"formula": "La2O3", "space_group": "P-3m1", "property": "a dopant's or impurity's charge states, levels and formation energy", "of": {"defect": "interstitial Si"}, "series": ["Guests between the atoms in La2O3 (P-3m1)", "Si between the atoms in different crystals"], "results": {"r²SCAN": {"method": {"name": "r²SCAN supercell at one k-point, searched from several starting structures in PBEsol, with more supplied afterwards, corrected for its size, and set against HSE06's band edges, with the energies of the states that are stable or nearly so from a larger supercell of 120 atoms", "program": "VASP 6.6.1 for the supercells and the alignment of the band edges, and our DFT code for the host's permittivities, gap in HSE06 and competing phases, with our own scripts for the search, the relaxations and the size correction", "known_error": "As it's run here, against 10 measured levels of interstitials (all in Si or Ge), this method was 0.08 eV off on average, or 7% of the gap (18% at worst), where guessing mid-gap is 27% off. Any that it didn't find in the gap (2) count as at its edge. That passed our mark. The tests of the method as it's run here weren't blind: the calculation, and our rules for which values count, were refined after results on those cases had been seen, though nothing was fitted to them. Formation energies were checked only for 8 interstitial 3d metals in Si, and were 0.43 eV (16%) from measured ones on average, and mostly too low.", "formation_energies": "They are VASP's, all lowered by 0.15 eV, which is our DFT code's difference from it on single points at a charge of +4, each with its own elements. That is because VASP's PAW files here are lighter. At a charge of −2 the shifted energy still lies about 0.13 eV below our DFT code's."}, "values": {"host_band_gap_in_HSE06_eV": 5.28, "stable_charges": [4, 2, -2, -3], "further_charges_may_be_stable": true, "transition_levels": [{"charges": "+4/+2", "above_valence_band_eV": 3.65, "below_conduction_band_eV": 1.64}, {"charges": "+2/-2", "above_valence_band_eV": 4.04, "below_conduction_band_eV": 1.25}, {"charges": "-2/-3", "above_valence_band_eV": 4.88, "below_conduction_band_eV": 0.4}], "formation_energy_with_fermi_level_at_valence_band_top_eV": {"+4": -10.71, "+3": -6.35, "+2": -3.42, "+1": 1.05, "0": 4.85, "-1": 9.12, "-2": 12.73, "-3": 17.61}, "formation_energy_with_fermi_level_in_mid_gap_eV": -0.14, "growth_for_these_energies": {"favours_the_defect": "most", "chemical_potentials_from_elements_at_0_K_eV": {"Si": -0.27}, "in_equilibrium_with": ["solid La₆Si₁₁ (structure by analogy)", "solid La₄SiO₈ (structure by analogy)"]}, "unpaired_electrons": {"+4": 0, "+2": 0, "-2": 0, "-3": 1}, "capture_of_a_carrier": {"charge_before": -2, "captures": "hole", "zero_phonon_line_eV": 3.61, "relaxation_energy_eV": 0.74, "mean_phonon_energy_meV": 50, "huang_rhys_factor": 14.7, "classical_barrier_to_nonradiative_capture_eV": 2.76, "emission_peak_if_radiative_eV": 2.87, "emission_width_at_300_K_eV": 0.53}}, "bader_charges": {"method": "Bader's partition of r²SCAN's density in our DFT code, on VASP's structures and spins, in units of e. They are usually much smaller than formal charges.", "by_the_cell's_charge": {"+4": {"guest": 3.28, "nearest_neighbours": [{"element": "O", "count": 4, "mean_charge": -1.57, "in_the_perfect_crystal": -1.37}]}, "+2": {"guest": 1.9, "nearest_neighbours": [{"element": "O", "count": 3, "mean_charge": -1.56, "in_the_perfect_crystal": -1.37}]}, "−2": {"guest": -0.63, "nearest_neighbours": [{"element": "O", "count": 1, "mean_charge": -1.53, "in_the_perfect_crystal": -1.44}]}, "−3": {"guest": -1.03, "nearest_neighbours": [{"element": "O", "count": 1, "mean_charge": -1.45, "in_the_perfect_crystal": -1.44}]}}}, "second_code": {"method": "Our DFT code repeated the stable states in r²SCAN as single points on VASP's structures and spins, with its own PAW files and its own energies of the elements. It then searched each for a lower electronic state, with the spin free and the atoms held. The structures, the band edges, any change in a larger supercell and any hydrogen-like estimate are taken from the first calculation, so those aren't checked.", "levels_above_valence_band": {"(+4/+2)": {"VASP_eV": 3.65, "dft_eV": 3.69, "difference_as_percent_of_the_gap": 0.9}, "(+2/−2)": {"VASP_eV": 4.04, "dft_eV": 4.05, "difference_as_percent_of_the_gap": 0.2}, "(−2/−3)": {"VASP_eV": 4.88, "dft_eV": 4.85, "difference_as_percent_of_the_gap": -0.6}}, "formation_energy_from_the_elements_in_mid_gap": {"dft_eV": -0.41, "difference_as_percent": -59.9}, "search_by_charge": {"+4": "It found no state more than 0.05 eV lower.", "+2": "It found no state more than 0.05 eV lower.", "−2": "It found no state more than 0.05 eV lower.", "−3": "It found no state more than 0.05 eV lower."}}, "g0w0": {"method": "Our DFT code ran G₀W₀ from r²SCAN, without spin–orbit coupling, on the host's own cell, with a k-mesh of 5×5×4, and on the defect's closed shells, with the supercell's 60 sites and one k-point. A closed shell's quasiparticle gives the level with the atoms held, and our own code corrects that for the cell's size, taking its charge as a point. VASP's energy of the relaxation that follows is added where an electron leaves, and subtracted where one arrives. A level that takes several electrons at once is the mean of its steps. These levels weren't converged in the cell's size or checked against measurements, and a d or f level can depend strongly on the functional from which G₀W₀ starts.", "host's_gap_eV": 5.56, "levels": {"(−2/−3)": {"r²SCAN's_level_as_percent_of_HSE06's_gap": 92, "G₀W₀'s_level_above_its_valence_band_eV": 5.18, "as_percent_of_its_gap": 93, "steps": [{"from_charge": -2, "to_charge": -3, "G₀W₀'s_level_with_the_atoms_held_eV": 5.73, "r²SCAN's_relaxation_energy_eV": 0.52, "change_in_a_larger_supercell_eV": -0.03}]}}}}, "HSE06": {"method": {"name": "HSE06 supercell at one k-point, with the atoms relaxed from where r²SCAN left them after a search in PBEsol, and from the structures that were supplied afterwards, and corrected for its size, with r²SCAN's changes of energy in a larger supercell of 120 atoms", "program": "Our DFT code, after the semilocal runs in VASP 6.6.1, with our own scripts for the search, the relaxations and the size correction", "known_error": "As it's run here, against 9 measured levels of interstitials (all in Si or Ge), this method was 0.13 eV off on average, or 12% of the gap (28% at worst), where guessing mid-gap is 26% off. Any that it didn't find in the gap (2) count as at its edge. That missed our pass mark, since it lacked over a fifth of the levels. It gave no value for 1 more. The tests of the method as it's run here weren't blind: the calculation, and our rules for which values count, were refined after results on those cases had been seen, though nothing was fitted to them."}, "values": {"host_band_gap_eV": 5.23, "stable_charges": [4, 2, -2, -3], "further_charges_may_be_stable": true, "transition_levels": [{"charges": "+4/+2", "above_valence_band_eV": 3.71, "below_conduction_band_eV": 1.52}, {"charges": "+2/-2", "above_valence_band_eV": 4.01, "below_conduction_band_eV": 1.22}, {"charges": "-2/-3", "above_valence_band_eV": 4.93, "below_conduction_band_eV": 0.3}]}}, "DD-RSH-CAM": {"method": {"name": "DD-RSH-CAM supercell at one k-point, with the atoms relaxed from where r²SCAN left them after a search in PBEsol, and from the structures that were supplied afterwards, and corrected for its size, with r²SCAN's changes of energy in a larger supercell of 120 atoms", "program": "Our DFT code, after the semilocal runs in VASP 6.6.1, with our own scripts for the search, the relaxations and the size correction", "known_error": "As it's run here, against 9 measured levels of interstitials (all in Si or Ge), this method was 0.23 eV off on average, or 20% of the gap (54% at worst), and mostly too high, where guessing mid-gap is 26% off. Any that it didn't find in the gap (2) count as at its edge. That missed our pass mark, since it lacked over a fifth of the levels. It gave no value for 1 more. The tests of the method as it's run here weren't blind: the calculation, and our rules for which values count, were refined after results on those cases had been seen, though nothing was fitted to them."}, "values": {"host_band_gap_eV": 6.23, "stable_charges": [4, 2, -2, -3], "further_charges_may_be_stable": true, "transition_levels": [{"charges": "+4/+2", "above_valence_band_eV": 4.54, "below_conduction_band_eV": 1.69}, {"charges": "+2/-2", "above_valence_band_eV": 4.72, "below_conduction_band_eV": 1.51}, {"charges": "-2/-3", "above_valence_band_eV": 5.68, "below_conduction_band_eV": 0.55}]}}}, "formation_energy_from_the_elements_in_mid_gap": {"about": "The guest comes from its element at 0 K, and any atom that it replaces returns to its own, so no compound limits their chemical potentials. The Fermi level is in the middle of HSE06's gap, and each method has its own lowest charge there. The elements have r²SCAN's structures and magnetic orders in each method, but for weak moments and moves worth under 0.05 eV, and any change that r²SCAN found in a larger supercell is added in each. Unless it's noted otherwise, the r²SCAN and rev-vdW-DF2 values are VASP's, shifted by our DFT code's difference from it on single points in r²SCAN. The HSE06 value comes from the same code and supercells as its levels, with no dispersion forces. The rev-vdW-DF2 value comes from single points in VASP on r²SCAN's structures and spins, at each charge within 0.5 eV of the lowest in r²SCAN. HSE06's and rev-vdW-DF2's formation energies haven't been checked against measurements.", "r²SCAN": {"program": "VASP, shifted towards our DFT code", "charge": 4, "energy_eV": -0.41}, "HSE06": {"program": "our DFT code", "charge": 4, "energy_eV": -0.64, "by_charge_with_fermi_level_at_valence_band_top_eV": {"+4": -11.1, "+2": -3.68, "−2": 12.37, "−3": 17.31}}, "rev-vdW-DF2": {"program": "VASP, shifted towards our DFT code", "charge": 4, "energy_eV": 0.44}, "agreement": {"on_the_sign": "they disagree", "spread_eV": 1.08, "spread_as_percent_of_the_mean_size": 217}}, "explaining_quantities": {"about": "These are for the first supercell, and the charges that came out stable, except those whose energy is only an estimate. Each functional relaxes from the last one's structure, and stops once it's predicted to gain under 8 meV more (16 in r²SCAN, after its first step), so distances may be a few hundredths of an Å off its own minimum, or still the last one's. One k-point can split bonds that should be equal, by as much as 6% for a soft centre in a narrow gap, and so a splitting of that size doesn't show a real distortion. A guest's move off its site may be false too. Orbitals are Kohn–Sham ones at the supercell's one k-point, which misses the band edges, and count from that functional's own valence-band top with no correction for the cell's charge, so they aren't transition levels. The nearest atoms needn't all be bonded.", "host_band_edges_on_r²SCAN's_structure_with_the_mean_potentials_aligned": {"r²SCAN": {"valence_band_top_eV": 0.0, "conduction_band_bottom_eV": 4.24}, "HSE06": {"valence_band_top_eV": -0.69, "conduction_band_bottom_eV": 4.59}}, "host_static_permittivity_in_r²SCAN_principal_values": [26.0, 26.0, 26.7], "r²SCAN": {"moments_and_shares": "within VASP's atomic spheres", "by_charge": {"+4": {"nearest_atoms_Å": {"O": [1.62, 1.64, 1.65, 1.65]}, "largest_move_of_a_host_atom_Å": 1.15, "the_cell's_moment_μB": 0, "highest_filled_orbital": {"eV": -0.04, "percent_on_the_guest": 0}, "lowest_empty_orbital": {"eV": 4.23, "percent_on_the_guest": 0}}, "+2": {"nearest_atoms_Å": {"O": [1.7, 1.7, 1.71], "La": [2.91]}, "largest_move_of_a_host_atom_Å": 0.86, "the_cell's_moment_μB": 0, "highest_filled_orbital": {"eV": 1.73, "percent_on_the_guest": 30}, "lowest_empty_orbital": {"eV": 4.26, "percent_on_the_guest": 1}}, "-2": {"nearest_atoms_Å": {"O": [1.81], "La": [2.81, 2.85, 2.87]}, "largest_move_of_a_host_atom_Å": 1.88, "the_cell's_moment_μB": 0, "highest_filled_orbital": {"eV": 2.5, "percent_on_the_guest": 34}, "lowest_empty_orbital": {"eV": 4.19, "percent_on_the_guest": 3}}, "-3": {"nearest_atoms_Å": {"O": [1.99], "La": [2.8, 2.83, 2.84]}, "largest_move_of_a_host_atom_Å": 2.03, "the_cell's_moment_μB": 1, "moment_on_the_guest_μB": 0.07, "highest_filled_orbital": {"eV": 3.53, "percent_on_the_guest": 13}, "lowest_empty_orbital": {"eV": 4.22, "percent_on_the_guest": 2}}}}, "HSE06": {"moments_and_shares": "Hirshfeld's and Voronoi's, in our DFT code", "by_charge": {"+4": {"nearest_atoms_Å": {"O": [1.61, 1.64, 1.64, 1.64]}, "largest_move_of_a_host_atom_Å": 1.12, "the_cell's_moment_μB": 0, "highest_filled_orbital": {"eV": -0.05, "percent_on_the_guest": 0}, "lowest_empty_orbital": {"eV": 5.3, "percent_on_the_guest": 0}}, "+2": {"nearest_atoms_Å": {"O": [1.7, 1.7, 1.71], "La": [2.91]}, "largest_move_of_a_host_atom_Å": 0.86, "the_cell's_moment_μB": 0, "highest_filled_orbital": {"eV": 1.95, "percent_on_the_guest": 42}, "lowest_empty_orbital": {"eV": 5.29, "percent_on_the_guest": 3}}, "-2": {"nearest_atoms_Å": {"O": [1.81], "La": [2.81, 2.85, 2.87]}, "largest_move_of_a_host_atom_Å": 1.87, "the_cell's_moment_μB": 0, "highest_filled_orbital": {"eV": 2.89, "percent_on_the_guest": 48}, "lowest_empty_orbital": {"eV": 5.2, "percent_on_the_guest": 12}}, "-3": {"nearest_atoms_Å": {"O": [2.0], "La": [2.8, 2.83, 2.84]}, "largest_move_of_a_host_atom_Å": 2.03, "the_cell's_moment_μB": 1, "moment_on_the_guest_μB": 0.24, "highest_filled_orbital": {"eV": 4.03, "percent_on_the_guest": 30}, "lowest_empty_orbital": {"eV": 5.2, "percent_on_the_guest": 10}}}}, "DD-RSH-CAM": {"moments_and_shares": "Hirshfeld's and Voronoi's, in our DFT code", "by_charge": {"+4": {"nearest_atoms_Å": {"O": [1.6, 1.62, 1.62, 1.62]}, "largest_move_of_a_host_atom_Å": 1.09, "the_cell's_moment_μB": 0, "highest_filled_orbital": {"eV": -0.07, "percent_on_the_guest": 0}, "lowest_empty_orbital": {"eV": 6.34, "percent_on_the_guest": 0}}, "+2": {"nearest_atoms_Å": {"O": [1.68, 1.68, 1.69], "La": [2.91]}, "largest_move_of_a_host_atom_Å": 0.86, "the_cell's_moment_μB": 0, "highest_filled_orbital": {"eV": 2.32, "percent_on_the_guest": 44}, "lowest_empty_orbital": {"eV": 6.33, "percent_on_the_guest": 2}}, "-2": {"nearest_atoms_Å": {"O": [1.79], "La": [2.81, 2.85, 2.88]}, "largest_move_of_a_host_atom_Å": 1.87, "the_cell's_moment_μB": 0, "highest_filled_orbital": {"eV": 3.21, "percent_on_the_guest": 50}, "lowest_empty_orbital": {"eV": 6.21, "percent_on_the_guest": 11}}, "-3": {"nearest_atoms_Å": {"O": [2.0], "La": [2.81, 2.83, 2.84]}, "largest_move_of_a_host_atom_Å": 2.04, "the_cell's_moment_μB": 1, "moment_on_the_guest_μB": 0.24, "highest_filled_orbital": {"eV": 4.39, "percent_on_the_guest": 31}, "lowest_empty_orbital": {"eV": 6.22, "percent_on_the_guest": 9}}}}}, "structure": {"host": {"relaxed_in": "r²SCAN", "relaxed_by": "our DFT code", "cell": {"a": 3.935, "c": 6.127}, "sites": [["La", "2d", "1/3", "2/3", 0.2462], ["O", "1a", 0, 0, 0], ["O", "2d", "1/3", "2/3", 0.6461]], "starting_structure": "a calculated one from the Materials Project"}, "defect_in_r²SCAN": {"supercell_vectors_Å": [[7.871, 0.0, -6.127], [-3.935, 6.816, -6.127], [3.935, 6.816, 6.127]], "the_16_nearest_atoms_from_the_guest_by_charge_Å": {"+4": [["O", 0.0, 0.0, 1.62], ["O", -0.04, 1.54, -0.58], ["O", -1.31, -0.81, -0.58], ["O", 1.35, -0.73, -0.58], ["La", 0.0, 0.0, -2.7], ["La", -2.16, -1.16, 1.95], ["La", 2.08, -1.29, 1.95], ["La", 0.08, 2.45, 1.94], ["O", -0.02, -2.31, -3.12], ["O", -1.99, 1.18, -3.12], ["O", 2.02, 1.14, -3.12], ["O", -3.83, -0.11, 0.77], ["O", 2.01, -3.26, 0.77], ["O", 1.82, 3.38, 0.76], ["O", 3.9, -0.13, 1.02], ["O", -1.83, 3.44, 1.02]], "+2": [["O", 1.04, -0.59, 1.21], ["O", 1.09, 0.98, -0.87], ["O", -0.31, -1.48, -0.8], ["La", 1.47, -0.9, -2.35], ["La", 1.27, 1.75, 1.98], ["La", -0.9, -1.99, 1.97], ["O", -2.73, -0.92, 0.84], ["O", -0.66, 2.83, 1.07], ["La", -0.79, 2.67, -1.49], ["La", -2.69, -0.7, -1.58], ["O", -2.8, 1.56, -0.92], ["La", -2.62, 1.43, 1.5], ["O", -0.89, 0.44, -3.19], ["O", -0.98, 0.42, 3.23], ["O", 3.02, -1.84, -0.93], ["La", 3.04, -1.87, 1.52]], "-2": [["O", 1.44, -0.92, -0.59], ["La", 1.89, -1.05, 1.79], ["La", -0.19, -2.38, -1.54], ["La", 2.0, 1.16, -1.71], ["La", -2.08, 1.22, -1.57], ["La", -0.05, 2.39, 1.68], ["La", -2.15, -1.15, 1.8], ["O", -2.01, 1.16, 2.24], ["O", -0.07, -2.23, 2.37], ["O", 1.91, 1.23, 2.37], ["O", -2.11, -1.15, -2.26], ["O", -0.04, 2.42, -2.28], ["O", -2.02, 3.38, 0.04], ["O", -1.69, -3.58, -0.07], ["O", 1.98, 3.55, 0.02], ["O", 4.05, 0.23, 0.08]], "-3": [["O", 1.59, -1.04, -0.6], ["La", -2.03, 1.18, -1.52], ["La", 1.94, -1.07, 1.77], ["La", -0.12, -2.4, -1.51], ["La", 2.04, 1.09, -1.68], ["La", -0.04, 2.32, 1.67], ["La", -2.09, -1.11, 1.79], ["O", -2.08, -1.22, -2.23], ["O", -0.02, -2.26, 2.39], ["O", -0.01, 2.41, -2.25], ["O", 1.96, 1.21, 2.4], ["O", -2.0, 1.17, 2.39], ["O", -2.03, 3.4, 0.09], ["O", -1.63, -3.63, -0.04], ["O", -4.06, 0.3, -0.07], ["O", 2.02, 3.56, 0.06]]}}}, "notes": {"on all the methods": ["Charges from +4 to −3 were calculated, in a supercell of 60 atoms whose images lie 10.0 Å apart. There, at one mean-value k-point, away from Γ, VASP relaxed 87 defect structures with PBEsol, and then, with r²SCAN, the best at each charge that the defect held. A relaxation stops, often at its first step in the second functional, once it is predicted to gain under 4 meV more in the first or 8 meV in the second (16 after its first step), and that gain is counted. One that runs out of steps may have up to 50 meV left. The size correction (after Kumagai and Oba) uses a static permittivity of 26 to 27 by axis. Of the structures in PBEsol, 52 began from random places, at charges of +4, +3, +2, +1 and 0. Where PBEsol left other forms near the best there, the lowest few were relaxed in r²SCAN too. Last, seven in PBEsol began from the best structure of a nearby charge, which led to a lower state at a charge of +4. That stage, with its finds carried to nearby charges, lowered the first supercell's own state by 0.72 eV at +4 and 0.14 eV at 0. After all that, five more structures were supplied, since other runs of ours suggested a lower state or a further stable charge. At +4 and +3 there were two that we had reached by relaxations, at this charge or others, from a structure that a separate search of ours by DFT had found for the same defect in another supercell. At −1, −2 and −3 there were three that we had reached by relaxations, at this charge or others, from a structure that our searches by DFT had found for another guest in this crystal. Each was relaxed in r²SCAN in the first supercell and, if it was sound there, in the larger one, which decides. That lowered r²SCAN's own state by 0.22 eV at +4 and 0.22 eV at +3. At −1, −2 and −3 it gave the only state that the defect holds by itself in r²SCAN. This study's search in PBEsol hadn't reached −1, −2 and −3. Each form that we had reached so was also tried in PBEsol at any nearby charge where it seemed promising, and only the best were supplied.", "But for what was supplied, only its likeliest places and some random ones were calculated, so a lower one may have been missed.", "A guest that takes a host atom's site, and leaves that atom between the others, can count as this defect too, but the search often misses such forms. The values aren't compared with those of the two as separate defects, which may cost less.", "At a charge of −2 and −3 it has in effect taken one O's site in the first supercell, so the atom without a site is the host's.", "Only the nearest neighbours are listed, so longer bonds may be left out.", "Every value leaves out spin–orbit coupling, which in r²SCAN hardly changes the host's gap.", "The host was relaxed with its symmetry kept. On a coarser k-mesh that both codes took, VASP's gap with the supercell's PAW files differs from our DFT code's in HSE06 by +0.012 eV (+0.2%), and in DD-RSH-CAM by +0.013 eV (+0.2%).", "DD-RSH-CAM's share of exact exchange comes from the electronic permittivity in r²SCAN, and wasn't made self-consistent. Fitted to the screening in the random-phase approximation on r²SCAN's bands, its inverse range is 1.44 Å⁻¹.", "The search can still miss a lower structure. In 91 settled defects of a random sample, twelve further random starting structures at each charge that they held lowered the least energy at some Fermi level by over 0.1 eV in 11, in r²SCAN's first supercell. The median of those falls was 0.4 eV (17% of the gap), and the largest 1.9 eV. Counting unstable charges too, 27 of 424 states fell by over 0.1 eV. This record's values include no such further random structures.", "At a charge of 0, the search's last stage replaced its earlier state, for a gain of under 0.5 eV. That earlier state could still be the lower in a larger supercell or a hybrid.", "To scale any error here, 0.1 eV is 1.9% of this crystal's gap in HSE06. The tests and other runs of ours that the methods' notes cite mostly used earlier builds of the programs."], "on r²SCAN": ["Aligned by the mean electrostatic potential, HSE06's valence-band top lies 0.69 eV below r²SCAN's, and its conduction-band bottom 0.35 eV above r²SCAN's, whose gap is 4.24 eV with the supercell's settings. Unless it is said below, a deep level stays put while those edges move, so its depth changes by that edge's shift.", "With r²SCAN, VASP also relaxed the states that are stable or nearly so in a larger supercell, of 120 atoms whose images lie 13.6 Å apart, and corrected them likewise. That changed their energies by +0.29 eV at +4, +0.41 eV at +3, −0.01 eV at +2, −0.09 eV at +1, +0.01 eV at 0, +0.11 eV at −1, +0.08 eV at −2 and +0.05 eV at −3. The results include those changes, while the structures and the relaxation that follows a capture are the first cell's. Any other charge takes the change of the nearest one that was repeated. Counting from the valence-band top, the first cell alone gave (+4/+2) at 3.80 eV; (+2/−2) at 4.02 eV; (−2/−3) at 4.91 eV. A still larger cell might move (+4/+2) and the formation energy by up to as much again, either way.", "The level (+4/+2) takes more than one electron at once (negative U), and there the charge +3 lies 0.72 eV higher. The level (+2/−2) takes more than one electron at once (negative U), and there the charge +1 lies 0.43 eV higher, 0 lies 0.19 eV higher and −1 lies 0.43 eV higher.", "At a charge of +2, it has 3 O at 1.70 Å, and one La atom has moved 0.9 Å away from it. At a charge of +4, it has 4 O at 1.62 to 1.65 Å, and one La atom has moved 1.1 Å away from it. At a charge of −2, it has 1 O at 1.81 Å, and one O atom has moved 1.9 Å away from it. At a charge of −3, with one unpaired electron and 65% of the atoms' spin on three La, one Si and one O, it has 1 O at 1.99 Å, and one O atom has moved 2.0 Å away from it.", "At a charge of 0 it or the atoms near it can rearrange, but the best such structure that was found misses being stable by 0.19 eV where it comes nearest: it has 2 O at 1.77 Å, and one O atom has moved 1.2 Å away from it.", "From its element at 0 K, whatever else that would form, it costs 0.27 eV less.", "At a charge of −2 the defect can capture a hole from the valence-band top, which frees 3.61 eV. The atoms then move, by 2.5 amu^½ Å in mass-weighted distance, and give 0.74 eV to phonons, so the emission peaks at 2.87 eV. Of that relaxation, 0.34 eV is the correction for the cell's size, mostly for the ions' polarisation beyond it. The motion and its forces are only those within the cell. By the forces that set off that motion, the phonons' mean energy is 50 meV, and so the Huang–Rhys factor is 15. That makes the band 0.46 eV wide at half its height in the cold, and 0.53 eV at 300 K. The two states' parabolas cross 2.8 eV up, which is the classical barrier to capture without light. Any error in HSE06's gap passes into these energies. This capture is at the level (−1/−2), 3.61 eV above the valence-band top and 1.67 eV below the conduction-band bottom. That isn't among the levels above, since the state at a charge of −1 misses being stable by 0.43 eV where it comes nearest. In that state, with one unpaired electron and 43% of the atoms' spin on one Si, it has 1 O at 1.74 Å, and 2 O atoms have moved 1.3 to 1.8 Å away from it. Stiff modes rule the phonons' mean energy, so the Huang–Rhys factor is a lower bound. The hole is taken from its band's edge, though by this method it first traps itself in this crystal, by 0.55 eV, which would lower the zero-phonon line by as much. In our tests of an earlier version of this method in GaN, emission peaks were 0.15 to 0.9 eV too low, or 4 to 26% of its gap.", "Much of the conduction-band bottom lies on La, whose 4f levels r²SCAN misplaces, so the defect's levels are less sure than usual. The study stops at a charge of −3, though the defect may have room for more electrons. So a level may be missing, and the formation energy too high where the Fermi level is high.", "O₂ is taken as no richer than at 1000 K and 1 bar, and all else is at 0 K. With the Fermi level less than 2.68 eV above the valence-band top its energy is below zero, so it would form until it had pushed the Fermi level back.", "The size correction reaches 1.6 eV in the first supercell, so the energy at a charge of +4 is less sure. HSE06 often makes so wide a gap too narrow, by a few tenths of an eV or, in the widest, by over 2 eV, so levels may lie further from one edge or both than is given, and one just inside the true gap may be missed. The edges' error also passes into the formation energies of charged states, and of those with a shallow or localised carrier.", "The chemical potentials rest on energies at 0 K in r²SCAN, by our DFT code, of the elements, the host and any competing phases, each relaxed within its symmetry and searched for lower magnetic states in small cells. Those phases were picked from lists of known and predicted crystals by earlier calculations and learned potentials' estimates, so one may have been missed. Unmeasured cells that seem to be only the host with a little of the guest weren't counted.", "The potentials depend on a compound of which our lists have no measured structure. If it isn't really so stable, the defect would usually cost less."], "on HSE06": ["Our DFT code then relaxed the perfect cell and ten of the defect's structures in HSE06, on the same lattice. The perfect cell's atoms moved by up to 0.01 Å, which gained 0.01 eV, and the defect's structures were given the same moves beforehand. The valence-band top and the gap of 5.23 eV are HSE06's by our DFT code for the crystal's own cell, whose atoms were relaxed likewise, but on a k-mesh and with its symmetry kept. That narrowed the gap by 0.05 eV.", "At each structure's end our DFT code searched for a lower electronic state, with the net spin free. The atoms were held in that search, so it can miss a state that is lower only once they have moved. For the states that count it found none more than 0.03 eV lower.", "Last, this hybrid relaxed the defect straight from each supplied structure. At +4, +3, −1, −2 and −3 that gave the state that counts, whose gain on relaxing is from there.", "With r²SCAN, VASP also relaxed the states that are stable or nearly so in a larger supercell, of 120 atoms whose images lie 13.6 Å apart, and corrected them likewise. That changed their energies by +0.29 eV at +4, +0.41 eV at +3, −0.01 eV at +2, −0.09 eV at +1, +0.01 eV at 0, +0.11 eV at −1, +0.08 eV at −2 and +0.05 eV at −3. HSE06 wasn't run in that cell, and its energies at those charges are given the same changes. A still larger cell might move a level by up to as much again, either way. Any other charge takes the change of the nearest one that was repeated.", "As the Fermi level rises through the gap, the defect's charge goes from +4 to +2, then −2, then −3. (+4/+2) lies 3.71 eV above the valence-band top and 1.52 eV below the conduction-band bottom. It takes more than one electron at once (negative U), and there the charge +3 lies 0.71 eV higher. (+2/−2) lies 4.01 eV above the valence-band top and 1.22 eV below the conduction-band bottom. It takes more than one electron at once (negative U), and there the charge +1 lies 0.56 eV higher, 0 lies 0.30 eV higher and −1 lies 0.46 eV higher. (−2/−3) lies 4.93 eV above the valence-band top and 0.30 eV below the conduction-band bottom.", "Counting from the valence-band top, the study from r²SCAN's energies, in HSE06's gap of 5.28 eV on r²SCAN's structure, has (+4/+2) at 3.65 eV; (+2/−2) at 4.04 eV; (−2/−3) at 4.88 eV.", "At a charge of +2, it has 3 O at 1.70 Å, and one La atom has moved 0.9 Å away from it. At a charge of +4, it has 4 O at 1.63 Å, and one La atom has moved 1.1 Å away from it. At a charge of −2, it has 1 O at 1.81 Å, and one O atom has moved 1.9 Å away from it. At a charge of −3, with one unpaired electron and 53% of the atoms' spin on one Si and two La, it has 1 O at 2.00 Å, and one O atom has moved 2.0 Å away from it.", "At a charge of 0 it can rearrange, but the best such structure that was found misses being stable by 0.30 eV where it comes nearest: it has 2 O at 1.76 Å, and one O atom has moved 1.2 Å away from it.", "The defect's own relaxation in HSE06 gained 0.05 eV at +4, 0.03 eV at +3, 0.02 eV at +2, 0.02 eV at +1, 0.02 eV at 0, 0.02 eV at −1, 0.02 eV at −2 and 0.03 eV at −3.", "The following capture's numbers are only for information, and aren't settled, since one of its two states isn't counted as stable. At a charge of −2 the defect can capture a hole from the valence-band top, which frees 3.55 eV. The atoms then move, by 2.5 amu^½ Å in mass-weighted distance, and give 0.74 eV to phonons, so the emission peaks at 2.81 eV. Of that relaxation, 0.35 eV is the correction for the cell's size, mostly for the ions' polarisation beyond it. The motion and its forces are only those within the cell. By the forces that set off that motion, the phonons' mean energy is 53 meV, and so the Huang–Rhys factor is 14. That makes the band 0.47 eV wide at half its height in the cold, and 0.53 eV at 300 K. The two states' parabolas cross 2.7 eV up, which is the classical barrier to capture without light. Any error in HSE06's gap passes into these energies. This capture is at the level (−1/−2), 3.55 eV above the valence-band top and 1.68 eV below the conduction-band bottom. That isn't among the levels above, since the state at a charge of −1 misses being stable by 0.46 eV where it comes nearest. In that state, with one unpaired electron and 44% of the atoms' spin on one Si, it has 1 O at 1.73 Å, and 2 O atoms have moved 1.3 to 1.8 Å away from it.", "Much of the conduction-band bottom lies on La, whose 4f levels r²SCAN misplaces, so the defect's levels are less sure than usual. That near the conduction-band bottom, and at so high a charge, (−2/−3) may not lie in the gap at all, given the error of the correction for the cell's size. The study stops at a charge of −3, though the defect may have room for more electrons. So a level may be missing where the Fermi level is high.", "HSE06 often makes so wide a gap too narrow, by a few tenths of an eV or, in the widest, by over 2 eV, so levels may lie further from one edge or both than is given, and one just inside the true gap may be missed."], "on DD-RSH-CAM": ["Our DFT code then relaxed the perfect cell and ten of the defect's structures in DD-RSH-CAM, on the same lattice. The perfect cell's atoms moved by up to 0.01 Å, which gained 0.03 eV, and the defect's structures were given the same moves beforehand. The valence-band top and the gap of 6.23 eV are DD-RSH-CAM's by our DFT code for the crystal's own cell, whose atoms were relaxed likewise, but on a k-mesh and with its symmetry kept. That narrowed the gap by 0.07 eV. DD-RSH-CAM's share of exact exchange falls from 100% at short range to 22% at long range, which is the inverse of the crystal's electronic permittivity, and is half way between at 0.3 Å.", "At each structure's end our DFT code searched for a lower electronic state, with the net spin free. The atoms were held in that search, so it can miss a state that is lower only once they have moved. For the states that count it found none more than 0.03 eV lower.", "Last, this hybrid relaxed the defect straight from each supplied structure. At +4, +3, −1, −2 and −3 that gave the state that counts, whose gain on relaxing is from there.", "With r²SCAN, VASP also relaxed the states that are stable or nearly so in a larger supercell, of 120 atoms whose images lie 13.6 Å apart, and corrected them likewise. That changed their energies by +0.29 eV at +4, +0.41 eV at +3, −0.01 eV at +2, −0.09 eV at +1, +0.01 eV at 0, +0.11 eV at −1, +0.08 eV at −2 and +0.05 eV at −3. DD-RSH-CAM wasn't run in that cell, and its energies at those charges are given the same changes. A still larger cell might move a level by up to as much again, either way. Any other charge takes the change of the nearest one that was repeated.", "As the Fermi level rises through the gap, the defect's charge goes from +4 to +2, then −2, then −3. (+4/+2) lies 4.54 eV above the valence-band top and 1.69 eV below the conduction-band bottom. It takes more than one electron at once (negative U), and there the charge +3 lies 0.55 eV higher. (+2/−2) lies 4.72 eV above the valence-band top and 1.51 eV below the conduction-band bottom. It takes more than one electron at once (negative U), and there the charge +1 lies 0.70 eV higher, 0 lies 0.42 eV higher and −1 lies 0.47 eV higher. (−2/−3) lies 5.68 eV above the valence-band top and 0.55 eV below the conduction-band bottom.", "Counting from the valence-band top, the study from r²SCAN's energies, in HSE06's gap of 5.3 eV, has (+4/+2) at 3.65 eV; (+2/−2) at 4.04 eV; (−2/−3) at 4.88 eV. That puts (+4/+2) 1.64 eV, (+2/−2) 1.25 eV and (−2/−3) 0.40 eV below HSE06's conduction-band bottom.", "At a charge of +2, it has 3 O at 1.68 Å, and one La atom has moved 0.9 Å away from it. At a charge of +4, it has 4 O at 1.62 Å, and one La atom has moved 1.1 Å away from it. At a charge of −2, it has 1 O at 1.79 Å, and one O atom has moved 1.9 Å away from it. At a charge of −3, with one unpaired electron and 53% of the atoms' spin on one Si and two La, it has 1 O at 2.00 Å, and one O atom has moved 2.0 Å away from it.", "At a charge of 0 it can rearrange, but the best such structure that was found misses being stable by 0.42 eV where it comes nearest: it has 2 O at 1.72 Å, and one O atom has moved 1.2 Å away from it.", "The defect's own relaxation in DD-RSH-CAM gained 0.13 eV at +4, 0.08 eV at +3, 0.06 eV at +2, 0.05 eV at +1, 0.06 eV at 0, 0.04 eV at −1, 0.05 eV at −2 and 0.05 eV at −3.", "The following capture's numbers are only for information, and aren't settled, since one of its two states isn't counted as stable. At a charge of −2 the defect can capture a hole from the valence-band top, which frees 4.26 eV. The atoms then move, by 2.7 amu^½ Å in mass-weighted distance, and give 0.79 eV to phonons, so the emission peaks at 3.46 eV. Of that relaxation, 0.35 eV is the correction for the cell's size, mostly for the ions' polarisation beyond it. The motion and its forces are only those within the cell. By the forces that set off that motion, the phonons' mean energy is 55 meV, and so the Huang–Rhys factor is 14. That makes the band 0.49 eV wide at half its height in the cold, and 0.56 eV at 300 K. The two states' parabolas cross 3.8 eV up, which is the classical barrier to capture without light. Any error in DD-RSH-CAM's gap passes into these energies. This capture is at the level (−1/−2), 4.26 eV above the valence-band top and 1.98 eV below the conduction-band bottom. That isn't among the levels above, since the state at a charge of −1 misses being stable by 0.47 eV where it comes nearest. In that state, with one unpaired electron and 45% of the atoms' spin on one Si, it has 1 O at 1.72 Å, and 2 O atoms have moved 1.3 to 1.7 Å away from it.", "Much of the conduction-band bottom lies on La, whose 4f levels r²SCAN misplaces, so the defect's levels are less sure than usual. The study stops at a charge of −3, though the defect may have room for more electrons. So a level may be missing where the Fermi level is high.", "In our tests on oxides of Zn, Cd or main-group metals, DD-RSH-CAM's gap was usually wider than the measured one, in nine of them by 0.7 eV on average. So this gap may be too wide, and levels may lie nearer one edge or both than is given."]}, "run_times": ["HSE06 single point, with a search for lower states, in our DFT code (60 atoms): 315 s on 8 vCPUs (AMD EPYC).", "HSE06 relaxation, with a search for lower states, in our DFT code, 6 runs (60 to 61 atoms): 194 to 790 s each on 8 vCPUs (AMD EPYC, Intel Xeon).", "HSE06 band edges of the host in our DFT code (5 atoms): 12 s on 16 vCPUs (AMD EPYC).", "HSE06 relaxation of the host's own cell in our DFT code (5 atoms): 23 s on 8 vCPUs (AMD EPYC).", "HSE06 band edges of the host in our DFT code (5 atoms): 26 s on 8 vCPUs (AMD EPYC).", "DD-RSH-CAM single point, with a search for lower states, in our DFT code (60 atoms): 382 s on 8 vCPUs (AMD EPYC).", "DD-RSH-CAM relaxation, with a search for lower states, in our DFT code, 6 runs (60 to 61 atoms): 399 to 2,642 s each on 8 vCPUs (AMD EPYC, Intel Xeon).", "DD-RSH-CAM band edges of the host in our DFT code (5 atoms): 14 s on 16 vCPUs (AMD EPYC).", "DD-RSH-CAM relaxation of the host's own cell in our DFT code (5 atoms): 40 s on 8 vCPUs (Intel Xeon).", "DD-RSH-CAM band edges of the host in our DFT code (5 atoms): 98 s on 8 vCPUs (Intel Xeon).", "HSE06 relaxation, with a search for lower states, in our DFT code, 5 runs (61 atoms): 17 to 29 s each on one H100.", "HSE06 single point, with a search for lower states, in our DFT code (61 atoms): 16 s on one H100.", "DD-RSH-CAM relaxation, with a search for lower states, in our DFT code, 5 runs (61 atoms): 26 to 43 s each on one H100.", "DD-RSH-CAM single point, with a search for lower states, in our DFT code (61 atoms): 25 s on one H100.", "HSE06 single point of a reference in our DFT code (2 atoms): 11 s on 8 vCPUs (AMD EPYC).", "r²SCAN single point, with a search for lower states, in our DFT code, 5 runs (60 to 61 atoms): 45 to 201 s each on 8 vCPUs (AMD EPYC, Intel Xeon).", "r²SCAN single point of a reference in our DFT code (2 atoms): 3 s on 8 vCPUs (AMD EPYC).", "G₀W₀ of the host in our DFT code (5 atoms): 14 s on 16 vCPUs (AMD EPYC).", "G₀W₀ of a doped supercell in our DFT code (61 atoms): 70 s on 16 vCPUs (Intel Xeon)."]}